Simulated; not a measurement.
{"material": "amorphous SiO₂", "defect": "Hf in place of Si", "method": "These results are calculated by density functional theory, in the hybrid HSE06 unless a key names another functional. The film is modelled by 6 periodic cells, with no surface, which were chosen from 12 for a low energy, a wide gap and few dangling bonds. First the learned potential PET-MAD-S 1.6 quenched them from the melt at about 80 K/ps, with springs to keep hot anions from pairing. r²SCAN then aged each by keeping whichever of over 100 local disturbances lowered it, and r²SCAN+rVV10 relaxed it to zero stress. Plain r²SCAN then relaxed its atoms once more. Each site is a random Si atom of a cell. The film only relaxes about the defect, and isn't melted or annealed with it, so an impurity that was there during growth may be bonded otherwise. Our plane-wave PAW DFT code relaxed each charge at fixed volume and spin, first in r²SCAN (500 eV) from distorted starts and from the neighbouring charges' structures, and then in HSE06 (450 eV) from the best of those, at the k-point (¼, ¼, ¼), with Γ too for the band edges. Spin–orbit coupling and zero-point motion are left out. Charged cells have Kumagai and Oba's correction, and vertical levels that of Gake et al., both in our own code, with the film's dielectric constants from perturbation theory in r²SCAN, at Γ in one to three of its cells.", "known_error": "In our tests, mostly on vacancies, H and main-group guests in oxides and nitrides, a site's thermodynamic level in HSE06 moved by 0.05 eV in VASP at the same structures (root mean square), by 0.2 in a cell four times as large, and by 0.2 with 60% more starts, which moved a mean of six sites by 0.1. Most hardly moved, and a few by 1 eV or more. Those starts moved HSE06's vertical levels by 0.4 eV, and formation energies in both HSE06 and r²SCAN by 0.2, apart from two sites in Si₃N₄. Where we compared them, HSE06's gaps of such cells lay from about 1.5 eV under measured ones (SiO₂ and AlN) to about 1 over (Nb₂O₅), so whether a level near an edge is in a real film's gap isn't settled.", "check_against_measurements": "In HSE06, eleven vertical levels in amorphous oxides were 0.9 eV from measured absorption, photoemission and detrapping energies (root mean square), which misses our bar of 0.6, though an absorption also has the attraction that these leave out. The error in a change was 1.2 eV, against 2.1 for predicting none. HSE06's thermodynamic levels in two silicate glasses failed against redox potentials in melts: under 80% of pairs were in order, and changes were worse than predicting none. A melt compensates each charge and these cells don't, and the errors follow the defect's charge, by about 1 eV for each unit.", "warnings": ["Some of these results are doubtful; see the notes after them."], "definitions": "A level is the Fermi level at which two relaxed charges are equal in energy, whatever barrier lies between them. A vertical level keeps the atoms of its first charge, and has no attraction between electron and hole. Each method's edges are its own highest filled and lowest empty levels of the same cell with nothing added. They can be tail states, and they and the film's own traps can lie on the miscoordinated atoms that a fast quench leaves. U is the level at which a charge gains an electron less that at which it loses one. It is given only at sites where every carrier is on or beside the defect, and the spin on the Hf changes in both steps with no bond between anions made or broken, so its mean needn't be the difference of the mean levels. A carrier counts as spread if under about half of it lies in a sphere of 15 atoms' volume. So small a cell can't hold a shallow, hydrogen-like state. A state with no unpaired electron is spin-restricted. Each method has its own state of each charge, which is the lowest that it found, except that one with a spread carrier has to be 0.7 eV lower to count, and one with a carrier trapped elsewhere 0.5 eV. Charges that weren't tried can be lower, as the film itself can trap further carriers. A bond is any contact within 0.45 Å of the covalent radii's sum that no third atom bridges at over 80°. Formation energies have the Fermi level at the method's own valence edge, and exchange atoms with hcp Hf and Si. They leave out what the glass itself gained, where undoing the defect shows a gain. If the Hf held all the change, its formal valence would be the charge plus 4. An atom's spin or share is that in its Voronoi cell.", "charges_tried": ["+1", "0", "−1"], "site": "6 of 6", "place_angstrom": [6.11, 7.49, 1.82], "bonds_of_the_Si_that_was_there_in_r2scan": "O at 1.62, O at 1.62, O at 1.62, O at 1.64 Å", "the_host_cells_atoms_by_number_of_bonds_in_r2scan": {"O": {"2": 72}, "Si": {"4": 36}}, "structure_before_relaxing_made_from_the_r2scan_host": {"lattice_angstrom": [[11.895, -0.315, -0.535], [-0.315, 11.763, -0.245], [-0.535, -0.245, 11.568]], "positions_angstrom": {"O1": [7.01, 2.31, 7.44], "O2": [3.79, 7.68, 5.48], "O3": [6.27, 6.72, 5.61], "O4": [5.13, 6.77, 0.76], "O5": [3.93, 9.84, 2.13], "O6": [6.2, 2.15, 0.77], "O7": [4.77, 0.91, 2.58], "O8": [8.99, 0.63, 6.83], "O9": [10.83, 5.07, 5.82], "O10": [11.4, 1.51, 8.77], "O11": [4.18, 3.23, 3.4], "O12": [0.66, 2.2, 5.0], "O13": [10.05, 10.08, 6.47], "O14": [0.04, 6.63, 8.41], "O15": [2.13, 10.5, 0.28], "O16": [8.41, 5.44, 6.81], "O17": [2.08, 1.24, 6.97], "O18": [3.14, 10.77, 6.29], "O19": [2.69, 3.73, 0.5], "O20": [10.22, 3.77, 8.01], "O21": [8.09, 3.7, -0.16], "O22": [11.34, 9.87, 0.41], "O23": [8.19, 1.07, -0.55], "O24": [7.39, 6.51, 1.95], "O25": [7.14, 1.1, 5.07], "O26": [2.71, 5.65, 10.67], "O27": [1.07, 5.8, 0.58], "O28": [11.13, 7.71, 5.82], "O29": [10.66, 0.18, 4.89], "O30": [2.34, 1.82, 2.39], "O31": [4.39, 5.68, 4.0], "O32": [10.57, 6.44, 10.13], "O33": [2.72, 7.92, 7.86], "O34": [10.15, 0.17, 10.63], "O35": [3.76, 1.35, 0.21], "O36": [8.92, 3.07, 5.81], "O37": [5.31, 3.92, 5.64], "O38": [3.78, 5.61, 7.1], "O39": [8.96, 4.37, 2.26], "O40": [5.44, 11.28, 0.52], "O41": [9.53, -0.34, 1.28], "O42": [0.64, 4.11, 9.96], "O43": [2.88, 8.02, 0.55], "O44": [6.59, 4.36, 3.34], "O45": [10.07, 8.13, 8.19], "O46": [5.7, 10.63, 5.77], "O47": [10.46, 4.79, 0.2], "O48": [4.04, 7.93, 10.1], "O49": [5.84, 2.22, 9.77], "O50": [2.49, 10.02, 9.41], "O51": [0.55, 3.34, 7.46], "O52": [8.44, 6.0, 4.28], "O53": [2.68, 3.6, 5.96], "O54": [6.37, 9.0, 1.28], "O55": [4.45, 3.1, 7.88], "O56": [3.46, 1.0, 4.77], "O57": [0.42, 8.62, 10.13], "O58": [10.0, 2.28, 0.91], "O59": [5.52, 7.82, 3.32], "O60": [1.1, 1.72, 0.12], "O61": [11.25, 7.17, 1.14], "O62": [8.12, 10.59, 4.76], "O63": [6.15, 10.86, 3.13], "O64": [8.51, 7.96, 6.07], "O65": [1.36, 9.08, 2.39], "O66": [5.13, 0.51, 7.88], "O67": [4.7, 9.65, 8.07], "O68": [0.16, 11.23, 9.79], "O69": [-0.16, 0.5, 3.05], "O70": [0.94, 11.39, 4.85], "O71": [10.65, 9.41, 2.6], "O72": [1.41, 6.48, 6.14], "Si73": [6.69, 2.12, 11.11], "Si74": [2.58, 0.16, 5.86], "Si75": [11.22, 7.31, 8.96], "Si76": [-0.22, 8.99, 2.05], "Si77": [2.59, 9.38, 1.37], "Si78": [11.45, 6.03, 0.0], "Si79": [4.05, 4.07, 6.67], "Si80": [5.48, 10.26, 1.8], "Si81": [9.93, 8.48, 6.62], "Si82": [5.12, 0.99, 1.01], "Si83": [1.14, 10.05, 10.3], "Si84": [6.65, 11.24, 4.6], "Si85": [9.39, 3.79, 0.82], "Si86": [8.01, 1.81, 6.27], "Si87": [10.57, 10.74, 1.59], "Si88": [7.88, 6.53, 5.71], "Si89": [9.61, 0.86, 0.18], "Si90": [4.62, 10.83, 6.95], "Si91": [1.51, 4.69, 11.2], "Si92": [9.32, 11.23, 5.64], "Si93": [5.01, 7.03, 4.63], "Si94": [2.91, 6.91, 6.63], "Si95": [7.85, 5.31, 2.94], "Si96": [2.47, 2.16, 0.8], "Si97": [-0.25, 3.35, 8.85], "Si98": [0.13, 0.71, 4.62], "Si99": [1.46, 2.62, 6.36], "Si100": [9.59, 4.33, 6.61], "Si101": [5.17, 4.27, 4.07], "Si102": [5.61, 2.02, 8.21], "Si103": [-0.3, 0.79, 10.53], "Si104": [3.52, 8.88, 8.88], "Si105": [3.64, 1.73, 3.36], "Si106": [3.45, 6.96, 11.27], "Si107": [-0.07, 6.61, 6.78], "Hf108": [6.11, 7.49, 1.82]}}, "gap_in_hse06_ev": 7.48, "gap_in_r2scan_ev": 6.37, "levels": [{"charges": "+1/0", "above_valence_edge_in_hse06_ev": 0.19, "below_conduction_edge_in_hse06_ev": 7.29, "above_valence_edge_in_r2scan_ev": -0.31, "notes_on_hse06": ["Here the spin changes on the atoms beside the Hf, and hardly on the Hf itself."]}, {"charges": "0/−1", "above_valence_edge_in_hse06_ev": 7.26, "below_conduction_edge_in_hse06_ev": 0.22, "above_valence_edge_in_r2scan_ev": 6.32}], "vertical_levels": [{"from_charge": "+1", "to_charge": "0", "above_valence_edge_in_hse06_ev": 2.2, "below_conduction_edge_in_hse06_ev": 5.28}, {"from_charge": "0", "to_charge": "−1", "above_valence_edge_in_hse06_ev": 8.26, "below_conduction_edge_in_hse06_ev": -0.78, "notes_on_hse06": ["Here it lies within the conduction band."]}, {"from_charge": "−1", "to_charge": "0", "above_valence_edge_in_hse06_ev": 5.78, "below_conduction_edge_in_hse06_ev": 1.71}], "states_in_hse06": [{"charge": "+1", "unpaired_electrons": 1, "carriers": "on or beside the defect", "lowest_of_the_charges_tried_at_fermi_levels": "below 0.19 eV", "formation_energy_in_r2scan_ev": -1.02, "correction_included_in_hse06_ev": 0.61, "bonds_of_the_added_Hf": "O at 1.89, O at 1.94, O at 2.07, O at 2.13, O at 2.19 Å", "atoms_with_most_spin": [{"atom": "O54", "spin": 0.85, "from_the_added_atom_angstrom": 2.1, "bonds": "Si at 1.72, Hf at 2.13 Å"}], "other_minima": [{"uncorrected_energy_over_this_in_hse06_ev": 0.32, "unpaired_electrons": 1}], "unpaired_electrons_tried_in_either_method": [1], "starts": {"HSE06": 3, "r²SCAN": 9}, "largest_force_ev_per_angstrom": 0.03, "relaxed_positions_of_atoms_that_moved_over_0.15_angstrom": {"O1": [7.05, 2.41, 7.3], "O2": [3.74, 7.32, 5.29], "O4": [5.32, 6.48, 0.08], "O5": [3.79, 9.91, 2.33], "O6": [6.0, 2.11, 0.58], "O11": [4.26, 3.36, 3.35], "O15": [2.26, 10.27, 0.24], "O18": [3.29, 10.91, 6.21], "O21": [8.08, 3.61, 0.15], "O24": [7.54, 6.04, 2.0], "O26": [2.47, 5.73, 10.5], "O30": [2.33, 2.01, 2.38], "O31": [5.06, 5.84, 3.51], "O33": [2.71, 8.1, 7.58], "O35": [3.57, 1.28, 0.17], "O37": [5.17, 4.27, 5.6], "O38": [3.65, 5.64, 7.29], "O39": [9.26, 4.11, 2.5], "O40": [5.28, 11.22, 0.56], "O42": [0.49, 4.07, 9.96], "O43": [3.37, 7.89, 0.78], "O44": [6.87, 4.0, 3.56], "O46": [5.85, 10.72, 5.85], "O48": [3.85, 7.98, 9.91], "O49": [6.11, 2.41, 9.7], "O50": [2.37, 10.06, 9.27], "O54": [6.24, 9.06, 1.44], "O56": [3.5, 1.19, 4.75], "O58": [10.09, 2.15, 0.91], "O59": [5.62, 8.19, 3.51], "O65": [1.37, 8.81, 2.29], "O66": [5.24, 0.61, 7.95], "O68": [0.12, 11.17, 9.92], "O70": [1.08, 11.43, 4.77], "Si77": [2.65, 9.22, 1.4], "Si80": [5.28, 10.39, 1.96], "Si82": [4.96, 0.96, 0.93], "Si85": [9.48, 3.65, 0.96], "Si90": [4.72, 10.95, 6.98], "Si93": [5.18, 7.14, 4.64], "Si95": [8.09, 5.0, 3.13], "Si101": [5.36, 4.27, 4.02], "Si102": [5.73, 2.13, 8.18], "Si104": [3.43, 8.98, 8.72], "Si105": [3.64, 1.88, 3.32], "Si106": [3.45, 6.89, 11.02], "Hf108": [5.91, 6.99, 1.85]}}, {"charge": "0", "unpaired_electrons": 0, "lowest_of_the_charges_tried_at_fermi_levels": "above 0.19 eV and below 7.26 eV", "formation_energy_in_r2scan_ev": -1.33, "bonds_of_the_added_Hf": "O at 1.93, O at 1.95, O at 1.95, O at 2.05, O at 2.38 Å", "unpaired_electrons_tried_in_either_method": [0], "starts": {"HSE06": 2, "r²SCAN": 8}, "largest_force_ev_per_angstrom": 0.019, "relaxed_positions_of_atoms_that_moved_over_0.15_angstrom": {"O2": [3.73, 7.32, 5.39], "O3": [6.28, 6.7, 5.85], "O4": [5.12, 6.54, 0.44], "O6": [6.08, 2.22, 0.61], "O7": [4.77, 1.13, 2.56], "O11": [4.12, 3.46, 3.39], "O16": [8.39, 5.38, 6.98], "O18": [3.26, 10.91, 6.22], "O21": [8.15, 3.68, 0.05], "O24": [7.64, 6.12, 2.04], "O26": [2.52, 5.69, 10.49], "O31": [5.07, 5.9, 3.6], "O33": [2.69, 8.02, 7.7], "O37": [5.18, 4.21, 5.6], "O38": [3.66, 5.58, 7.32], "O39": [9.2, 4.06, 2.51], "O44": [6.78, 3.99, 3.47], "O48": [3.97, 7.9, 9.95], "O49": [6.08, 2.41, 9.69], "O52": [8.39, 5.8, 4.46], "O56": [3.48, 1.2, 4.75], "O58": [10.12, 2.2, 0.86], "O59": [5.69, 8.23, 3.73], "O66": [5.25, 0.54, 7.98], "Si85": [9.49, 3.69, 0.96], "Si88": [7.88, 6.45, 5.86], "Si93": [5.18, 7.13, 4.74], "Si95": [8.03, 4.99, 3.12], "Si101": [5.3, 4.32, 4.0], "Si105": [3.63, 1.93, 3.33], "Si106": [3.41, 6.9, 11.11], "Hf108": [6.09, 7.28, 1.96]}}, {"charge": "−1", "unpaired_electrons": 1, "carriers": "on or beside the defect", "lowest_of_the_charges_tried_at_fermi_levels": "above 7.26 eV", "formation_energy_in_r2scan_ev": 4.99, "correction_included_in_hse06_ev": 0.22, "bonds_of_the_added_Hf": "O at 1.98, O at 1.99, O at 2.00, O at 2.09 Å", "atoms_with_most_spin": [{"atom": "Hf108", "spin": 0.65}], "unpaired_electrons_tried_in_either_method": [1], "starts": {"HSE06": 1, "r²SCAN": 8}, "largest_force_ev_per_angstrom": 0.033, "relaxed_positions_of_atoms_that_moved_over_0.15_angstrom": {"O2": [3.83, 7.45, 5.28], "O3": [6.31, 6.66, 5.8], "O4": [5.45, 6.62, 0.07], "O6": [6.05, 2.33, 0.64], "O7": [4.73, 1.19, 2.57], "O11": [4.0, 3.43, 3.52], "O15": [2.22, 10.37, 0.18], "O19": [2.53, 3.79, 0.54], "O21": [8.2, 3.64, -0.03], "O23": [8.12, 1.04, -0.38], "O24": [7.5, 5.76, 1.96], "O26": [2.6, 5.65, 10.56], "O30": [2.24, 1.93, 2.43], "O31": [4.98, 5.75, 3.7], "O33": [2.68, 8.09, 7.52], "O34": [10.04, 0.06, 10.55], "O35": [3.6, 1.45, 0.21], "O37": [5.22, 4.05, 5.69], "O39": [9.14, 3.85, 2.52], "O40": [5.29, 11.48, 0.5], "O43": [3.2, 7.95, 0.57], "O44": [6.71, 3.78, 3.56], "O47": [10.47, 4.81, 0.42], "O48": [3.86, 7.91, 9.81], "O49": [6.07, 2.29, 9.71], "O50": [2.35, 10.02, 9.22], "O52": [8.37, 5.64, 4.4], "O54": [6.3, 9.26, 1.07], "O58": [10.17, 2.19, 0.79], "O59": [5.95, 8.09, 3.58], "O63": [6.1, 11.03, 3.05], "O64": [8.6, 7.82, 5.94], "O65": [1.44, 8.95, 2.27], "Si77": [2.71, 9.3, 1.3], "Si80": [5.43, 10.39, 1.72], "Si82": [5.0, 1.17, 0.99], "Si85": [9.49, 3.66, 0.95], "Si88": [7.9, 6.38, 5.76], "Si93": [5.27, 7.09, 4.6], "Si95": [7.93, 4.77, 3.1], "Si96": [2.32, 2.22, 0.83], "Si104": [3.42, 8.94, 8.67], "Si105": [3.55, 1.9, 3.37], "Si106": [3.55, 6.9, 11.04], "Hf108": [6.38, 7.37, 1.67]}}], "notes_on_the_results": {"warnings": ["HSE06 often shares a hole between two O in silica, as at five of our six sites of Al there, where spin resonance finds it on one."]}}